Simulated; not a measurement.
{"formula": "Sc3Ni2RhSn3", "space_group": "P-62m", "property": "plasma frequency and Fermi velocity", "method": {"name": "r²SCAN", "program": "The DFT code and BoltzTraP2 26.3.1", "known_error": "In our tests on 28 metals, its plasma frequencies missed the measured ones by 13% in the median and were mostly too high, most of all in the magnets Fe and FeSn, at 1.7 and 2.6 times the measured."}, "notes": ["BoltzTraP2 interpolated the bands from 120 irreducible k-points. The sums over the Fermi surface are at 300 K, without spin–orbit coupling. The plasma frequency is Drude's, unscreened. All electrons are taken to have one mean free path λ, which isn't calculated. Correlations that make electrons heavier are left out."], "caution": "Some of these results are doubtful; see the notes after them.", "structure": {"cell": {"a": 7.312, "c": 3.507}, "sites": [["Sc", "3f", 0.3934, 0, 0], ["Ni", "2d", "1/3", "2/3", 0.5], ["Rh", "1a", 0, 0, 0], ["Sn", "3g", 0.719, 0, 0.5]], "relaxed_in": "r²SCAN", "starting_structure": "a calculated one from the Open Quantum Materials Database"}, "values": {"plasma_frequency_eV": 2.96, "rms_fermi_velocity_1e5_m_per_s": 4.1, "resistivity_times_mean_free_path_1e-16_ohm_m2": 24.1, "lowest_plasma_frequency_eV": 1.22, "highest_plasma_frequency_eV": 4.83, "resistivity_times_mean_free_path_along_best_axis_1e-16_ohm_m2": 9.45, "resistivity_times_mean_free_path_along_worst_axis_1e-16_ohm_m2": 106}, "ground_state": {"method": "r²SCAN", "program": "dft", "energy_above_hull_meV_per_atom": 15, "magnetic_order": "none"}, "notes_on_the_results": {"notes": ["The plasma frequency is 1.22 eV in the ab plane and 4.83 along c, with a root mean square of 2.96. On their own k-mesh, these sums have 0.36 states per eV and atom at the Fermi level.", "The resistivity times λ is 106 × 10⁻¹⁶ Ω m² in the ab plane and 9.45 along c, with a harmonic mean of 24.1.", "Its free electrons move almost only along one direction. Such a metal often opens a gap by a Peierls distortion, which needs a larger cell or less symmetry than the relaxation allows."]}, "run_times": {"this_property": ["r²SCAN single point with band energies, 2 runs (9 atoms, 396 k-points): 26 s (bands at 56 k-points) and 35 s (bands at 120 k-points) on 4 vCPUs.", "r²SCAN single point with band energies (9 atoms, 396 k-points, bands at 320 k-points): 19 s on 16 vCPUs (AMD EPYC).", "BoltzTraP2, band interpolation and Boltzmann transport, 2 runs (9 atoms, 5 bands): 5 s (56 irreducible k-points) and 5 s (120 irreducible k-points) on 4 vCPUs (AMD EPYC).", "Together these used 9.8 vCPU-minutes."]}}